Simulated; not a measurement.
{"formula": "CaLaIr4Ga4", "space_group": "P4/mmm", "property": "optical response and colour of a metal", "method": {"name": "r²SCAN", "program": "dft", "known_error": "In our tests on 21 metals, its reflectance near 633 nm missed the measured one by 4 percentage points in the median, but by 19 to 28 in copper, TiN and AuAl₂, and in an earlier test by 38 in VN."}, "notes": ["The spectrum is that of independent particles, without local fields or spin–orbit coupling. The free electrons' damping isn't calculated, but taken as 0.1 eV. The transitions between bands are smeared by 0.1 eV, and their lifetimes, which would smooth peaks and dips, are left out.", "A reflectance is a flat surface's at normal incidence, and the colour is that of its mirror reflection in daylight. They and ε are means over polarisations. The film is free-standing and has that mean ε, and the sunlight is AM1.5G. The sphere is far smaller than the wavelength, and a value for a range is a mean over photon energy.", "r²SCAN misplaces the f levels of La, so the transitions from or to them are unreliable.", "The lowest plasmon is taken as the first energy at which ε₁ rises through zero with an ε₂ under 2, or under 5 if that zero is sharp. The strongest peak of energy loss can lie far higher. Over 8 eV ε₁ often grazes zero, so the plasmon can be many eV wide, and another zero could have counted. Its energy hasn't been tested against measurement."], "values": {"unscreened_plasma_energy_of_free_electrons_eV": 3.61, "least_unscreened_plasma_energy_over_polarisations_eV": 3.05, "polarisation_of_plasmon_and_onset": "along c", "lowest_plasmon_eV": 14.05, "interband_onset_eV": null, "reflectance_percent": {"450 nm": 48, "550 nm": 48, "633 nm": 51, "650 nm": 52}, "permittivity_at_633_nm": {"ε1": 0.14, "ε2": 18}, "interband_ε2": {"0.5 eV": 26, "0.75 eV": 18, "1 eV": 20, "1.25 eV": 33, "1.5 eV": 27, "2 eV": 17, "3 eV": 13, "5 eV": 7.8}, "colour_CIELAB": {"L*": 75, "a*": 1, "b*": 1, "C*": 1}, "sunlight_absorbed_by_an_opaque_piece_percent": 46, "daylight_through_a_10_nm_film_percent": 26, "width_of_hyperbolic_range_eV": 0.0, "absorption_of_a_small_sphere_in_water_um2_per_um3": {"400 to 700 nm": 17, "700 to 1350 nm": 5.1}, "mean_interband_ε2_from_800_to_2500_nm": 24}, "structure": {"cell": {"a": 4.294, "c": 10.032}, "sites": [["Ca", "1a", 0, 0, 0], ["La", "1d", 0.5, 0.5, 0.5], ["Ir", "4i", 0, 0.5, 0.2488], ["Ga", "2g", 0, 0, 0.369], ["Ga", "2h", 0.5, 0.5, 0.1278]], "relaxed_in": "r²SCAN", "starting_structure": "a calculated one, made by putting other elements into a structure from the Materials Project or the Crystallography Open Database and relaxing it with the learned potential PET-OMat"}, "ground_state": {"method": "r²SCAN", "program": "dft", "energy_above_hull_meV_per_atom": 8, "magnetic_order": "none"}, "notes_on_the_results": {"notes": ["The free electrons' plasma energy is 3.61 eV (3.1 across c and 4.5 along c). The plasmon is given for light polarised along c, where the crystal conducts best. That polarisation's ε₁ first rises through zero at 2.04 eV, but with an ε₂ of 9.5 that is too damped to count as a plasmon. The lowest zero that is sharp, or has little loss, is the plasmon at 14.05 eV.", "Up to 8 eV, the mean ε₂ of the transitions between bands has a local peak of 35 at 1.3 eV. For light polarised along c, the ε₂ of the transitions between bands is already over 1 at 0.3 eV, the lowest energy that is looked at, so no onset is given. A clear window, in which it stays under 1 just above the plasmon, is looked for only where the plasmon lies under 5 eV.", "At 633 nm, by axis, ε is 0.72 + 22i across c and −1.0 + 10i along c. Depending on the polarisation, it reflects 55% across c and 45% along c, a contrast of 10 points.", "The absorption of a small sphere of it in water has no strong, clear peak between 0.5 and 5 eV, but rises to 55 μm² per μm³ by 5 eV. The sphere's plasmon needs ε₁ near −3.5 and a small ε₂.", "From 2.35 eV to 4.92 eV, ε₁ is negative for one polarisation and positive for another, and that is the widest of several such stretches. But to count as hyperbolic it has to be larger in size than ε₂ in both, and no such range is 0.05 eV wide. Within that stretch it comes nearest at 3.32 eV, where ε is −3.8 + 11i across c and 3.0 + 7.6i along c."]}, "run_times": {"this_property": ["r²SCAN single point with independent-particle optics (10 atoms, 294 k-points, 147-point k-mesh for the optics, 164 bands, k·p interpolation between the k-points): 95 s on 4 vCPUs (AMD EPYC)."]}}